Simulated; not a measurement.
{"formula": "Ca2W3O8", "space_group": "Cm", "property": "phonon spectrum", "method": {"name": "harmonic phonons by finite displacements in r²SCAN+U", "program": "The DFT code for the forces and phonopy 4.13 for the dynamical matrices, with our own scripts for the force constants, their interpolation and the sums", "known_error": "In our tests of r²SCAN on insulators without moments, the highest optical frequency at Γ, without any longitudinal shift, was typically 1.3% from the measured one (91 crystals) and the entropy at 298 K 1.2% (62), with nine in ten within about 6 and 4%, but one soft polar mode was 30% too low. Those tests had phonopy's usual interpolation, and not this one, which hasn't been tested against measurement. It's least sure for the softest sound waves, which it can make too stiff or too soft, and so for the displacements, above all in layers, chains or molecules."}, "notes": ["The force constants are from frozen waves at 6 distinct wavevectors, on a superlattice that is at least 10 Å across.", "The LO–TO splitting is from Born charges and ε∞ found by perturbation theory with r²SCAN+U.", "The optical frequencies at Γ are without the shift of the longitudinal modes.", "The sums over the modes are given whether or not the crystal survives to each temperature, and leave out anharmonicity and thermal expansion.", "An instability between the calculated wavevectors could be missed, as could a weak one to a uniform strain.", "The Debye temperature is that of a Debye spectrum with the same mean frequency, and can lie far from the usual one, which rests on the sound waves.", "Wavevectors q are in the reciprocal axes of the conventional cell.", "The values leave out spin–orbit coupling.", "The remaining notes are on the crystal's structure and ground state.", "A U works against bonds between atoms of Mo or W, and favours moments in their place. There are such bonds in this crystal, whose energy above the hull may therefore be much too high, unless the competing phases have them too.", "In our tests on oxides, the gap in r²SCAN with a U missed measured ones by 0.5 eV on average, and was about as often too wide as too narrow."], "caution": "The crystal's structure or ground state is in some doubt; see the notes after the results.", "structure": {"cell": {"a": 11.528, "b": 5.834, "c": 5.065, "beta": 105.64}, "sites": [["Ca", "2a", 0, 0, 0], ["Ca", "2a", 0.4416, 0, 0.3269], ["W", "2a", 0.714, 0, 0.0996], ["W", "4b", 0.2142, 0.2694, 0.6687], ["O", "2a", 0.1162, 0, 0.7185], ["O", "2a", 0.3082, 0, 0.5777], ["O", "2a", 0.5797, 0, 0.7378], ["O", "2a", 0.8195, 0, 0.5308], ["O", "4b", 0.117, 0.2771, 0.2647], ["O", "4b", 0.3333, 0.2698, 0.0352]], "relaxed_in": "r²SCAN+U (U = 3 eV on W)", "starting_structure": "a calculated one from the Open Quantum Materials Database"}, "values": {"has_imaginary_modes": false, "highest_frequency_cm-1": 777, "optical_frequencies_at_gamma_cm-1": [136, 152, 159, 180, 186, 203, 207, 224, 230, 262, 262, 290, 306, 309, 335, 337, 362, 366, 399, 406, 427, 430, 442, 464, 488, 491, 509, 530, 532, 556, 583, 609, 645, 679, 686, 741], "highest_longitudinal_frequency_at_gamma_cm-1": 777, "frequencies_at_zone_boundary_cm-1": {"q = (1, 0, 0)": [45, 53, 111, 144, 148, 155, 163, 181, 208, 212, 220, 231, 259, 280, 295, 305, 321, 326, 329, 362, 362, 402, 409, 426, 444, 444, 477, 483, 490, 506, 526, 533, 558, 590, 617, 657, 688, 730, 774], "q = (1/2, 1/2, 0)": [72, 79, 98, 116, 150, 170, 176, 181, 196, 206, 218, 234, 247, 266, 282, 295, 309, 325, 351, 362, 378, 379, 414, 428, 446, 457, 478, 482, 494, 519, 534, 556, 567, 603, 635, 655, 683, 721, 743], "q = (1, 0, 1/2)": [78, 89, 109, 123, 141, 161, 163, 173, 197, 205, 215, 236, 268, 274, 284, 297, 318, 330, 339, 341, 378, 386, 413, 433, 444, 453, 469, 486, 487, 516, 524, 545, 549, 586, 647, 686, 686, 695, 740], "q = (1/2, 1/2, 1/2)": [81, 105, 121, 140, 147, 156, 162, 169, 178, 213, 223, 233, 250, 265, 274, 282, 311, 331, 353, 359, 376, 402, 411, 424, 448, 457, 475, 482, 495, 503, 534, 548, 567, 589, 645, 654, 677, 710, 735], "q = (0, 0, 1/2)": [85, 90, 112, 114, 145, 152, 173, 181, 207, 214, 234, 240, 247, 253, 285, 300, 317, 334, 345, 346, 369, 388, 408, 431, 452, 456, 464, 487, 500, 514, 543, 554, 560, 578, 644, 652, 683, 697, 744]}, "dispersion_cm-1": {"(ζ, 0, 0)": {"ζ = 0": [0, 0, 0, 136, 152, 159, 181, 186, 207, 215, 224, 232, 263, 278, 306, 308, 319, 335, 341, 362, 367, 404, 406, 427, 442, 443, 465, 490, 491, 509, 530, 532, 559, 600, 611, 645, 686, 724, 776], "ζ = 1/2*": [30, 37, 76, 139, 153, 156, 173, 181, 209, 210, 224, 231, 261, 281, 301, 305, 319, 332, 335, 362, 365, 402, 408, 427, 444, 444, 471, 486, 490, 506, 528, 533, 559, 595, 613, 651, 687, 727, 775], "ζ = 1": [45, 53, 111, 144, 148, 155, 163, 181, 208, 212, 220, 231, 259, 280, 295, 305, 321, 326, 329, 362, 362, 402, 409, 426, 444, 444, 477, 483, 490, 506, 526, 533, 558, 590, 617, 657, 688, 730, 774]}, "(0, ζ, 0)": {"ζ = 0": [0, 0, 0, 136, 152, 159, 180, 189, 203, 208, 224, 230, 262, 263, 290, 307, 309, 337, 342, 364, 366, 399, 409, 430, 436, 464, 475, 488, 509, 514, 530, 556, 583, 609, 636, 645, 679, 729, 741], "ζ = 1/2*": [68, 83, 103, 113, 152, 164, 176, 182, 196, 205, 219, 240, 248, 259, 285, 294, 311, 325, 352, 361, 378, 381, 417, 426, 447, 457, 478, 483, 493, 518, 534, 561, 576, 592, 635, 655, 683, 723, 740], "ζ = 1": [45, 53, 111, 144, 148, 155, 163, 181, 208, 212, 220, 231, 259, 280, 295, 305, 321, 326, 329, 362, 362, 402, 409, 426, 444, 444, 477, 483, 490, 506, 526, 533, 558, 590, 617, 657, 688, 730, 774]}, "(0, 0, ζ)": {"ζ = 0": [0, 0, 0, 136, 152, 159, 183, 186, 204, 207, 227, 231, 263, 269, 297, 306, 311, 335, 342, 362, 385, 404, 406, 427, 442, 443, 467, 491, 502, 509, 532, 548, 566, 586, 643, 661, 686, 706, 748], "ζ = 1/4*": [50, 51, 101, 133, 145, 154, 168, 177, 204, 224, 228, 233, 258, 264, 289, 302, 315, 338, 342, 350, 377, 396, 410, 431, 446, 450, 466, 488, 501, 511, 537, 550, 563, 582, 643, 656, 684, 701, 746], "ζ = 1/2": [85, 90, 112, 114, 145, 152, 173, 181, 207, 214, 234, 240, 247, 253, 285, 300, 317, 334, 345, 346, 369, 388, 408, 431, 452, 456, 464, 487, 500, 514, 543, 554, 560, 578, 644, 652, 683, 697, 744]}}, "density_of_states": {"bin_width_cm-1": 40, "percent_of_modes": [0, 3, 5, 7, 8, 8, 6, 7, 7, 6, 6, 8, 8, 6, 5, 1, 5, 4, 3, 0]}, "mean_frequency_cm-1": 371, "mean_frequency_by_element_cm-1": {"Ca": 232, "W": 201, "O": 470}, "debye_temperature_of_the_mean_frequency_K": 713, "widest_gap_cm-1": 0, "zero_point_energy_meV_per_atom": 69.1, "vibrational_free_energy_meV_per_atom": {"50 K": 69, "100 K": 68, "200 K": 60, "298 K": 45, "600 K": -36, "1000 K": -199}, "vibrational_entropy_J_per_K_mol_atoms": {"50 K": 1.0, "100 K": 4.0, "200 K": 11.3, "298 K": 17.9, "600 K": 32.8, "1000 K": 44.9}, "isochoric_heat_capacity_J_per_K_mol_atoms": {"50 K": 2.3, "100 K": 6.9, "200 K": 14.5, "298 K": 18.8, "600 K": 23.0, "1000 K": 24.2}, "isochoric_specific_heat_at_298_K_J_per_g_K": 0.321, "mean_on_site_force_constant_N_per_m": {"Ca": 143, "W": 600, "O": 230}, "rms_displacement_along_one_axis_at_298_K_Å": {"Ca": 0.076, "W": 0.054, "O": 0.074}, "rms_displacement_along_one_axis_at_0_K_Å": {"Ca": 0.046, "W": 0.025, "O": 0.052}, "rms_displacement_by_axis_at_298_K_Å": {"Ca": {"a": 0.071, "b": 0.077, "c": 0.078}, "W": {"a": 0.057, "b": 0.054, "c": 0.051}, "O": {"a": 0.074, "b": 0.073, "c": 0.074}}}, "ground_state": {"method": "r²SCAN+U", "program": "dft", "energy_above_hull_meV_per_atom": 170, "magnetic_order": "none"}, "notes_on_the_results": {"notes": ["For the interpolation, each force constant, apart from the dipoles' part, which is summed by Ewald's method, is shared among its pair's periodic images, with weights that fall as the seventh power of their distance, and the shares are then adjusted to meet Born and Huang's conditions of rotational invariance and zero stress. That leaves the modes at the superlattice's own wavevectors as they were calculated.", "The zone's boundary is listed only where a wave doubles the cell. The softest mode there has 83% of its kinetic energy on W and 16% on O, and moves the atoms mostly along b. O moves furthest.", "The spectrum has no gap wider than 6 cm⁻¹.", "The dispersion's lines are in the reciprocal axes of the conventional cell, and run from Γ up to the wave that doubles the primitive cell. A point with * is interpolated, which is least sure for the lowest branches, and can make a real mode imaginary, or an imaginary one real. At ζ = 0 the longitudinal modes have their shift for that direction.", "The remaining notes are on the crystal's structure and ground state.", "The lowest calculated mixture of competing phases rests on the fitted energy of W, with which that metal's compounds are usually off by 0.1 eV for each of its atoms, and seldom by over 0.3. Alloys and other metal-rich compounds of W are left out in r²SCAN+U, and one of them might lower the mixture."]}, "run_times": {"this_property": ["r²SCAN+U single point (13 atoms, 192 k-points): 27 s on 4 vCPUs (AMD EPYC).", "r²SCAN+U single point, 193 runs: from 10 s (13 atoms, 192 k-points) to 61 s (26 atoms, 96 k-points) on 16 vCPUs, summing to 74 min.", "r²SCAN+U DFPT permittivity and Born charges with their ground state (13 atoms, 96 k-points, further k-points of its own for the field's response): 26 s on 16 vCPUs (AMD EPYC).", "phonopy, phonon spectrum and thermal properties from given force constants (13 atoms): 8 s on 4 vCPUs (AMD EPYC).", "phonopy, phonon spectrum and thermal properties from given force constants (13 atoms): 80 s on 1 vCPU (Intel Xeon).", "phonopy, phonon density of states from given force constants (13 atoms): 34 s on 1 vCPU (Intel Xeon).", "phonopy, phonon dispersion from given force constants (13 atoms): 1 s on 1 vCPU (Intel Xeon).", "Together these used 20 vCPU-hours."]}}